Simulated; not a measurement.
{"formula": "Sc2Fe5ZnB2", "space_group": "P4/mbm", "property": "orbital make-up of the electronic states", "method": {"name": "r²SCAN, with Löwdin's projections of the states", "program": "our DFT code", "known_error": "In our tests on 61 crystals, our DFT code and VASP agreed within 0.05 eV on a centre and 1 point on a share nine times in ten, but another choice of orbitals often changes a share by 10 to 60% of itself, and typically moves a centre by 0.1 eV, or by 0.3 for an early metal's d and 0.7 for a metal's p."}, "notes": ["Our DFT code projects the states on free atoms' orbitals, made orthogonal by Löwdin's method, and our own script averages over energy, so counts and shares are approximate.", "A shell's centre is the mean energy of the middle 80% of its filled states, over all its element's atoms, and its marks are the means around their 10% and 90% points. Its count includes its share of the bonds, so a formally empty shell has one too.", "In our tests against measurement (in arXiv:1505.05245 and arXiv:2007.11150), r²SCAN put the d states of Zn and Cd 1.6 to 3.2 eV too high.", "Energies are from the Fermi level, and states are counted down to −12 eV, or −17 for Sc 3d, Zn 3d and B 2p. A shell may have gaps between its marks, so its centre is a mean and needn't be a level. Weight in a distant band can pull a mark far out, and the centre too.", "Densities of states are of both spins, and are converged to about 5%, except beside narrow peaks and in dips. Those at the Fermi level are averaged over about 0.1 eV, so beside a steep edge they take in its tail.", "The rest of the states lies in shells that aren't named, such as most elements' outer s, or in no orbital, as between the atoms. Most metals' empty p shells aren't projected on, so their neighbours' counts and shares take in part of that weight.", "The d shell of Sc is wide enough to take in part of the neighbours' states, so its weight in the filled states and at the Fermi level can be too high.", "The remaining notes are on the crystal's structure and ground state.", "r²SCAN puts the magnetic metals Cr, Fe and Co too low in energy beside many of their compounds, so one that has been made can seem unstable, most of all where that element is among its competing phases.", "r²SCAN can give a metal moments that are too large, or that the real one lacks, and can choose the wrong order."], "structure": {"cell": {"a": 8.636, "c": 3.202}, "sites": [["Sc", "4g", 0.1763, 0.6763, 0], ["Fe", "2c", 0, 0.5, 0.5], ["Fe", "8j", 0.0678, 0.2243, 0.5], ["Zn", "2a", 0, 0, 0], ["B", "4g", 0.3815, 0.8815, 0]], "relaxed_in": "r²SCAN", "starting_structure": "a calculated one from the Alexandria database"}, "values": {"filled_shells": {"Sc 3d": {"electrons_per_atom": 2.0, "centre_eV": -2.23, "lower_mark_eV": -5.8, "upper_mark_eV": -0.4}, "Fe 3d": {"electrons_per_atom": 6.8, "centre_eV": -2.53, "lower_mark_eV": -4.5, "upper_mark_eV": -0.7}, "Zn 3d": {"electrons_per_atom": 9.9, "centre_eV": -7.26, "lower_mark_eV": -7.4, "upper_mark_eV": -7.0}, "B 2p": {"electrons_per_atom": 2.8, "centre_eV": -3.83, "lower_mark_eV": -6.0, "upper_mark_eV": -1.3}}, "states_at_the_fermi_level_per_eV_per_atom": 0.49, "mean_states_per_eV_per_atom_in_ranges_from_the_fermi_level": {"−1.5 to 0 eV": 0.75, "−0.3 to 0 eV": 0.61, "0 to 0.3 eV": 0.52, "0 to 1.5 eV": 0.76}, "shares_at_the_fermi_level_percent": {"Fe 3d": 70, "Sc 3d": 10, "B 2p": 7, "the rest": 13}, "states_at_the_fermi_level_per_eV_per_atom_of_its_element": {"Sc 3d": 0.25, "Fe 3d": 0.68, "Zn 3d": 0.011, "B 2p": 0.17}}, "ground_state": {"method": "r²SCAN", "program": "our DFT code", "energy_above_hull_meV_per_atom": 185, "magnetic_order": "ferromagnetic"}, "notes_on_the_results": {"notes": ["Within 1.5 eV of the Fermi level the density of states, per eV and atom and averaged over about 0.1 eV, is highest (1.07) at +0.95 eV. Within 1.5 eV of the Fermi level it is lowest (0.49) at the Fermi level."]}, "run_times": {"this_property": ["Our DFT code, r²SCAN single point with density of states (20 atoms, 176 k-points, 1,280-point k-mesh for the density of states, spin-polarised): 3.4 min on 16 vCPUs (Intel Xeon)."]}}